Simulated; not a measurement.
{"series": "addition to dangling bonds, as the cover of the other sites changes (reaction: C₂H₄(g) → C₂H₄*; crystal: Si; face: (001)-2×1 with rebonded SB steps; at two neighbouring rebonded atoms at a step's foot (bare Si and bare Si))", "what_changes": "the cover of the other sites", "about": "These values are gathered from the members' own records, and the series may have further members that aren't given here. A pair of members is compared in the methods that have both. The methods disagree on it if two put it in opposite orders, each by more than any stated margin, and it's otherwise too close to tell if one is within that margin. Signs are counted likewise. A percentage is null where the mean size is within the margin. Agreement between methods doesn't show that they're right.", "quantities": [{"quantity": "the reaction energy, in eV", "methods_and_checks": ["Plane-wave PAW DFT on slabs in the DFT code, with no zero-point terms. A learned potential proposed the structures, r²SCAN+rVV10 converged them, and any other method is a single point on those. This sort of step missed our check against measurements. Against the measured activation energy of acetylene's sticking on Si(001), with zero-point terms added and the lowest of our mechanisms, r²SCAN+rVV10 was 0.50 eV too low (311% of its size). On the same structures the error was 0.48 eV (302%) in HSE06-D3(BJ), 0.41 eV (255%) in rev-vdW-DF2, 0.01 eV (6%) in RPBE. An apparent activation energy of sticking is only a rough measure of the saddle's energy from the gas. RPBE has no dispersion term, so can put a state that dispersion binds, as it does a large adsorbed molecule, far too high. The methods' agreement is therefore also counted without it."], "members": [{"member": "H", "r²SCAN+rVV10": -2.64, "HSE06-D3(BJ)": -2.71, "rev-vdW-DF2": -2.59, "RPBE": -2.08, "ωB97M-V": -2.93}, {"member": "none", "note": "Its own record lists a doubt.", "r²SCAN+rVV10": -2.62, "HSE06-D3(BJ)": -2.6, "rev-vdW-DF2": -2.27, "RPBE": -1.79}], "agreement": {"margin": 0.03, "all methods but RPBE": {"on_each_member's_sign": {"agree": 2, "disagree": 0}, "on_each_pair's_order": {"agree": 0, "disagree": 0, "too_close_to_tell": 1}}, "all methods": {"on_each_member's_sign": {"agree": 2, "disagree": 0}, "on_each_pair's_order": {"agree": 0, "disagree": 0, "too_close_to_tell": 1}}, "HSE06-D3(BJ) against r²SCAN+rVV10": {"on_each_member's_sign": {"agree": 2, "disagree": 0}, "on_each_pair's_order": {"agree": 0, "disagree": 0, "too_close_to_tell": 1}, "mean_difference": -0.025, "mean_absolute_difference_as_percent_of_the_mean_size": 1.7, "mean_absolute_difference_in_changes_between_members_as_percent_of_their_mean_size": null}, "rev-vdW-DF2 against r²SCAN+rVV10": {"on_each_member's_sign": {"agree": 2, "disagree": 0}, "on_each_pair's_order": {"agree": 0, "disagree": 0, "too_close_to_tell": 1}, "mean_difference": 0.2, "mean_absolute_difference_as_percent_of_the_mean_size": 7.6, "mean_absolute_difference_in_changes_between_members_as_percent_of_their_mean_size": null}, "RPBE against r²SCAN+rVV10": {"on_each_member's_sign": {"agree": 2, "disagree": 0}, "on_each_pair's_order": {"agree": 0, "disagree": 0, "too_close_to_tell": 1}, "mean_difference": 0.695, "mean_absolute_difference_as_percent_of_the_mean_size": 26.4, "mean_absolute_difference_in_changes_between_members_as_percent_of_their_mean_size": null}}}]}